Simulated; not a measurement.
{"formula": "AgCu2NbSe4", "space_group": "P-42m", "property": "Raman spectrum", "method": {"name": "harmonic modes at Γ, from force constants by displacements in r²SCAN+rVV10, and Born charges and Raman tensors by perturbation theory in r²SCAN, with Placzek's formula for a powder's areas at 532 nm and 300 K, off resonance", "program": "The DFT code, with our own scripts for the modes, their symmetries and their areas", "known_error": "In our tests on 40 insulators, half of 110 measured Raman lines were met within 1.4%, and nine in ten within 7%; the line of largest area was the one that is measured strongest in 8 of 10 crystals (whose spectra we took from memory), and no efficiency was set against a measured one."}, "notes": ["Strongest means of largest area. Widths aren't calculated, and a narrow line may stand taller.", "Only a few kinds of bond are examined in naming a mode's motion, so it may also stretch others.", "Copper's filled 3d levels lie too high in r²SCAN, which often makes the gap far too narrow, so the electrons' response may be several times too large.", "Stability away from Γ wasn't calculated.", "The remaining notes are on the crystal's structure and ground state.", "r²SCAN+rVV10 puts Cu's and Ag's filled d levels too high, so such a compound's gap is typically 0.6 to 1.1 eV too narrow, and can close."], "caution": "Some of these results are doubtful; see the notes after them.", "structure": {"cell": {"a": 5.649, "c": 6.034}, "sites": [["Ag", "1a", 0, 0, 0], ["Cu", "2f", 0.5, 0, 0.5], ["Nb", "1c", 0, 0, 0.5], ["Se", "4n", 0.2566, 0.2566, 0.274]], "relaxed_in": "r²SCAN+rVV10", "starting_structure": "a calculated one, made by putting other elements into a structure from the Materials Project or the Crystallography Open Database and relaxing it with the learned potential PET-OMat"}, "values": {"lines_allowed_by_symmetry": 13, "strongest_line_cm-1": 235, "strongest_line_percent_of_area": 51, "strongest_line_efficiency_1e-9_per_cm_per_sr": 2800, "total_efficiency_1e-9_per_cm_per_sr": 5600, "lines": [{"frequency_cm-1": 54, "symmetry": "E", "area_percent_of_strongest": 6, "kinetic_energy_and_motion": "Ag 51%, Se 29%, Cu 19%"}, {"frequency_cm-1": 117, "symmetry": "B2", "area_percent_of_strongest": 3, "kinetic_energy_and_motion": "Ag 60%, Se 28%"}, {"frequency_cm-1": 126, "symmetry": "E", "area_percent_of_strongest": 12, "kinetic_energy_and_motion": "Cu 37%, Ag 25%, Se 23%"}, {"frequency_cm-1": 140, "symmetry": "B2", "area_percent_of_strongest": 13, "kinetic_energy_and_motion": "Cu 39%, Nb 28%, Se 27%"}, {"frequency_cm-1": 141, "symmetry": "E", "area_percent_of_strongest": 3, "kinetic_energy_and_motion": "Se 66%, Cu 24%"}, {"frequency_cm-1": 174, "symmetry": "A1", "area_percent_of_strongest": 27, "kinetic_energy_and_motion": "Se 100%"}, {"frequency_cm-1": 174, "symmetry": "E", "area_percent_of_strongest": 1, "kinetic_energy_and_motion": "Se 53%, Cu 39%; stretches Cu–Se"}, {"frequency_cm-1": 176, "symmetry": "B1", "area_percent_of_strongest": 29, "kinetic_energy_and_motion": "Se 100%; stretches Cu–Se"}, {"frequency_cm-1": 185, "symmetry": "B2", "area_percent_of_strongest": "<1", "kinetic_energy_and_motion": "Se 54%, Cu 30%, Ag 16%; stretches Cu–Se"}, {"frequency_cm-1": 197, "symmetry": "E", "area_percent_of_strongest": 1, "kinetic_energy_and_motion": "Cu 56%, Se 44%; stretches Cu–Se"}, {"frequency_cm-1": 235, "symmetry": "A1", "area_percent_of_strongest": 100, "kinetic_energy_and_motion": "Se 100%; stretches Nb–Se"}, {"frequency_cm-1": 300, "symmetry": "B2", "area_percent_of_strongest": "<1", "kinetic_energy_and_motion": "Nb 53%, Se 42%; stretches Nb–Se"}, {"frequency_cm-1": 308, "symmetry": "E", "area_percent_of_strongest": 1, "kinetic_energy_and_motion": "Nb 57%, Se 36%; stretches Nb–Se"}], "optical_modes_by_where_symmetry_allows_them": {"Raman": "2A1 + B1", "Raman and infrared": "4B2 + 6E", "neither Raman nor infrared": "2A2"}, "mean_electronic_permittivity": 6.59}, "ground_state": {"method": "r²SCAN+rVV10", "program": "dft", "energy_above_hull_meV_per_atom": 0, "magnetic_order": "none"}, "notes_on_the_results": {"notes": ["In the vibration at 235 cm⁻¹, with the largest move of an atom taken as 0.1 Å, the first-order changes of length include +0.03 Å for Cu–Se (2.42 Å long), +0.10 Å for Nb–Se (2.46 Å long) and +0.03 Å for Ag–Se (2.63 Å long).", "With a least direct gap of only 1.92 eV in r²SCAN+rVV10, the Raman strengths are rough, and in our test a gap of 1.2 eV gave ZnO the wrong strongest line. They grow fast as a gap narrows, so any error in the gap shows in them, and a laser of 2.33 eV that is near the real gap, or above it, gives other strengths, by resonance.", "Polar modes are given at their transverse frequencies, with only the Raman area that is scattered within about 15 cm⁻¹ of those. Their longitudinal and oblique waves scatter at other frequencies, up to 313 cm⁻¹, and are left out of the lines, the total and the shares."]}, "run_times": {"this_property": ["r²SCAN+rVV10 finite-difference Γ-point phonons with their ground state (8 atoms, 5×5×5 k-mesh): 37 s on 16 vCPUs (AMD EPYC).", "r²SCAN DFPT permittivity and Born charges with their ground state (8 atoms, 5×5×5 k-mesh, further k-points of its own for the field's response): 19 s on 16 vCPUs (AMD EPYC).", "r²SCAN DFPT Raman tensors and χ⁽²⁾ with their ground state (8 atoms, 4×4×4 k-mesh, 6×6×6 k-mesh for the density and further k-points of its own for the field's response): 71 s on 16 vCPUs (AMD EPYC).", "Together these used 34 vCPU-minutes."]}}